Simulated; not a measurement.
{"step": "SiH3N(CH3)2* → N(CH3)2* + SiH3*", "covered_by": "I*, 10 in the cell, or 6.5 a nm²", "face": "TaSi₂(10-12)", "about": "Part of a network of reactions for the thermal atomic layer deposition of TaSi2 on itself. The slab was cut from the crystal at rev-vdW-DF2's lattice (a = 4.800, c = 6.586 Å), and is 7.6 Å thick, with its lowest 52% of atoms held and Si outermost. In rev-vdW-DF2 it had the lowest surface energy of 24 endings of 6 low-index faces that aren't polar, each in its smallest cell, at chemical potentials midway between those of the film's equilibria with its two neighbouring solids. In rev-vdW-DF2's tests of this slab with Cl, CO and an adatom, a finer k-mesh than the energies' moved an energy of adsorption by up to 0.009 eV (0.6%), a wider cell (where the site was the same) by 0.01 eV (0.7%), and more held layers by 0.06 eV (3.8%), where the percentages are of those energies' mean size.", "method": "Plane-wave PAW DFT in our DFT code. rev-vdW-DF2 made the structures and vibrations, from starts that learned potentials proposed, and r²SCAN+rVV10, optB88-vdW and RPBE are single points on those structures. optB88-vdW is close kin to rev-vdW-DF2, so their agreement shows little. RPBE has no dispersion, so it binds large fragments too weakly, to the slab and to each other. A star marks what is adsorbed. Energies are electronic, with no zero-point energy unless they say so. PET-MAD ran with D3 dispersion. The slab is Ta27Si60, with its lowest 45 atoms held, in a cell of 1.53 nm² by 27.5 Å, with a dipole correction. Its k-mesh is 2×2 shifted for structures and 3×3 shifted for energies, which are extrapolated from a Gaussian smearing of 0.2 eV. Each energy had a search for lower electronic states. rev-vdW-DF2's also tested for a magnet, and the other methods have spin only where it found one. In a bond or a structure the slab's atoms are marked (s) and the layer's (l), and z is from the slab's highest atom under the layer alone. Atoms count as bonded within 1.22 times the sum of their covalent radii plus 0.1 Å, and hollows of different stacking aren't told apart. Wavenumbers are with the slab held still, so by the reduced mass the stretch of a bond to one of its atoms is too low, by up to about half where that atom is much the lighter. The layer is held still too, so the stretch of a heavy atom's bond to one of its light atoms can be several times too low. The layer's copies are spectators, and whatever the equation names is added to them. Every structure has that same count, which stay whole on the slab but are arranged anew, and its energy is taken against the layer alone, as its own search arranged it, which needn't be the lowest way. What is added can squeeze the spectators into the rest of a small cell, which can cost more than on a wide face at this coverage. Only a metal atom that is added, bare or in a complex, may bond to spectators, and not if one of its ligands is their like. Any other bond to one counts as another species, and so as another step. Whether such a layer would form, or last at a process's temperature, isn't tested here. Each reactant and product is at its lowest found, in a cell of its own with the whole layer. But SiH3N(CH3)2* was sought by landing the free molecule, so a lower form may lie behind a barrier. A path may pass through such a form, and the values still count from the given one.", "the_layer_alone_in_rev-vdW-DF2": {"copies_by_their_bonds": {"I to 1 Si and 1 Ta": 5, "I to 1 Si": 4, "I to 1 Ta": 1}, "it_rebuilds_the_face": "It moves atoms of the slab by up to about 0.8 Å."}, "search": "The learned potential PET-MAD began 18 scans and 40 guesses with the bonds half made, tried tops in 80 further arrangements of the spectators, and refined the lowest. DFT tried 3 of its lowest paths, and a lower one may exist. Moves between sites, of the spectators too, are taken to be faster than the step.", "known_errors": ["Against 15 barriers of small molecules on Ru, Rh, Ir and NiAl, derived from measurements (three are those of functionals that match molecular beams, one of them RPBE), the mean absolute error was 0.41 eV (46% of the mean size) in rev-vdW-DF2, 0.50 (55%) in r²SCAN+rVV10, 0.35 (39%) in optB88-vdW and 0.16 (18%) in RPBE. On average rev-vdW-DF2 put the 7 from the gas 0.56 eV (77%) too low, the 5 splittings on the surface 0.29 eV (31%) too low and the 3 recombinations 0.28 eV (22%) too high. In rev-vdW-DF2, 29 differences between them of over 0.2 eV (0.87 on average) were 58% off, and 86% had the right sign. So rev-vdW-DF2 missed our pass mark (0.2 eV and 25%, with differences under 50% off and 85% right in sign). RPBE met it. Trends between faces are barely tested. No measured case had a halogen, a precursor or a large ligand, or was on Mo or a silicide.", "That check is of clean faces. Among spectators only two values were checked, water's binding among O on Ru and CO's barrier to burning among O on Rh (with 0.44 of a layer, against the measured 0.5), and the mean absolute error was 0.18 eV (20% of the mean size) in rev-vdW-DF2, 0.33 (37%) in r²SCAN+rVV10, 0.18 (21%) in optB88-vdW and 0.27 (30%) in RPBE. These are too few for a pass.", "A lower arrangement may exist. A fragment that is no step's reactant has seldom had such a start.", "Of 161 random states and tops on covered faces, a search twice as long from another seed found one lower by over 0.1 eV for 29 (18%), by 1.12 eV at most, and only a higher one for 25. It found one for 1 of the 2 that had none.", "In 14 random cases with no spin in the narrower cells, VASP's r²SCAN+rVV10 gave the saddles' heights over their two ends within 0.008 eV of this program's on average (1.0% of their mean size), and 0.04 eV at worst."], "outcome": "The top is a saddle that was converged on DFT's forces, with a negative curvature along its mode. DFT relaxations from its two sides gave the structures before and after it. Those could stop at 0.05 eV/Å, so either may be a shelf and no true minimum.", "top_above_the_reactants_eV": {"covered": {"rev-vdW-DF2": 2.86, "r²SCAN+rVV10": 3.11, "optB88-vdW": 3.2, "RPBE": 4.19, "range": "1.33 eV, 40% of their mean size (0.34 eV without RPBE)"}, "clean": {"rev-vdW-DF2": 0.3, "r²SCAN+rVV10": 0.37, "optB88-vdW": 0.31, "RPBE": 0.34}}, "top_above_the_free_molecule_eV": {"covered": {"rev-vdW-DF2": 2.42, "r²SCAN+rVV10": 2.64, "optB88-vdW": 2.62, "RPBE": 4.39, "range": "1.97 eV, 65% of their mean size (0.22 eV without RPBE)", "signs": "agree"}, "clean": {"rev-vdW-DF2": -1.36, "r²SCAN+rVV10": -1.46, "optB88-vdW": -1.17, "RPBE": -0.17}}, "rise_of_the_top_from_the_clean_face_eV": {"rev-vdW-DF2": 3.77, "r²SCAN+rVV10": 4.1, "optB88-vdW": 3.79, "RPBE": 4.56, "range": "0.79 eV, 19% of their mean size (0.33 eV without RPBE)", "signs": "agree"}, "rates": {"about": "By transition-state theory, at kT/h over the highest in free energy of the top and the two sides, with no tunnelling, diffusion or count of equivalent paths. Where two fragments meet, a constant is per site, and is to be multiplied by both coverages. The adsorbate's atoms vibrate harmonically on a rigid slab, with imaginary modes and those under 50 cm⁻¹ raised to that, which understates the entropy of what is loosely bound. They leave out the layer's own vibrations and the entropy of its arrangements. The products apart have no energy here, so no rise to them is counted.", "°C": [200, 300, 400], "forward": {"rev-vdW-DF2_zero_point_change_to_the_top_eV": 0.0, "rev-vdW-DF2_prefactor_over_the_top_at_300_°C_per_s": "3.6e+09", "log10_rate_constant_per_s": {"rev-vdW-DF2": [-20.8, -15.5, -11.9], "r²SCAN+rVV10": [-23.4, -17.8, -13.8], "optB88-vdW": [-24.4, -18.5, -14.4], "RPBE": [-34.9, -27.2, -21.8], "range": [14.1, 11.7, 9.9], "range_without_RPBE": [3.6, 3.0, 2.5]}}, "from_the_gas": {"about": "Of an ideal gas that is trapped at every collision, and then either leaves or takes this step, on 15 sites a nm². It assumes a free way to where the path begins, which may be a ready hole in the layer, so the real chance may be orders of magnitude lower.", "collisions_per_site_and_s_at_10_Pa": [9300.0, 8500.0, 7800.0], "log10_chance_per_collision_if_the_way_in_is_free": {"rev-vdW-DF2": [-33.0, -28.4, -25.1], "r²SCAN+rVV10": [-35.4, -30.3, -26.8], "optB88-vdW": [-35.1, -30.2, -26.6], "RPBE": [-54.0, -45.7, -39.8], "range": [21.0, 17.3, 14.7], "range_without_RPBE": [2.4, 1.9, 1.7]}}}, "in_rev-vdW-DF2": {"apart": {"SiH3N(CH3)2*": "it lies clear of the slab", "SiH3*": "Si to 2 Si and 2 Ta; H to 1 Ta (×2)"}, "along_the_path": {"before": {"eV_against_the_top_on_the_structures_mesh": -0.12, "parting_N5–Si10_Å": 1.95, "bonded": "N to 1 Si; Si to 1 Si and 2 Ta; H to 1 Ta (×2)"}, "top": {"eV_against_the_top_on_the_structures_mesh": 0.0, "parting_N5–Si10_Å": 2.37, "bonded": "N to 1 Si; Si to 1 Si and 2 Ta; H to 1 Ta (×2)"}, "after": {"eV_against_the_top_on_the_structures_mesh": -0.55, "parting_N5–Si10_Å": 3.33, "bonded": "H to 1 Ta (×3); N to 1 Si; Si to 3 Si and 2 Ta"}}, "at_the_top": {"bonds_to_the_slab_Å": {"N5–Si(s)": [1.81], "Si10–Si(s)": [2.51], "Si10–Ta(s)": [2.54, 2.6], "H11–Ta(s)": [1.86], "H13–Ta(s)": [1.85]}, "own_bonds_Å": {"C1–N5": 1.48, "N5–C6": 1.47, "N5–Si10": 2.37, "Si10–H11": 1.74, "Si10–H12": 1.47, "Si10–H13": 1.69}, "bader_charge_e": -0.96, "bader_charges_e": {"C1": 0.28, "N5": -1.42, "C6": 0.3, "Si10": 1.41}, "work_function_eV": {"the_layer_alone": 4.92, "with_it": 4.75}, "wavenumbers_cm-1": "122i 126 166 187 221 253 279 303 309 336 392 506 514 564 642 721 898 979 1011 1065 1094 1115 1154 1206 1381 1407 1410 1426 1427 1447 1601 1608 2237 2894 2916 2974 2979 3016 3048", "to_the_nearest_spectators_Å": ["H13–I(l) 2.62", "H9–I(l) 2.77", "H8–I(l) 2.96"], "structure_Å": "C1 0.00 0.00 2.30; H2 1.04 -0.22 2.59; H3 0.00 0.77 1.52; H4 -0.55 0.38 3.17; N5 -0.63 -1.25 1.81; C6 -0.68 -2.18 2.95; H7 -1.38 -1.78 3.70; H8 0.32 -2.26 3.41; H9 -1.00 -3.18 2.66; Si10 -2.69 -1.94 0.86; H11 -1.86 -3.46 0.99; H12 -3.24 -1.85 2.22; H13 -3.03 -0.35 0.37; Si(s) -0.35 -1.52 0.04; Ta(s) -3.07 -0.85 -1.41; Ta(s) -1.73 -3.64 -0.86; I(l) -2.97 1.71 1.98; I(l) 0.13 -5.71 2.49; I(l) 2.57 -3.32 1.81"}}, "notes": ["SiH3N(CH3)2* is bound differently on the clean face (N to 1 Si; Si to 1 Si and 2 Ta; H to 1 Ta (×2)), so the two faces' values are of unlike states.", "In RPBE the reactant lies above the free molecule at this structure, so barriers and rates from that state mean little there."], "doubts": ["Some of these results are doubtful; see the notes after them."], "notes_on_the_results": {"doubts": ["SiH3N(CH3)2*, with the layer, moves an atom of the slab by about 0.8 Å, so it doesn't simply lie on the face as that was cut.", "In rev-vdW-DF2 1 of 6 starts of SiH3N(CH3)2* didn't stay as they were. The lowest of those became SiH2N(CH3)2* + H*, 1.87 eV above the given state, which may be short-lived.", "On PET-MAD 13 of 112 starts of SiH3N(CH3)2* broke up, so it may split where it reaches the slab, as most of those starts put it in a ready hole in the layer. Its state is only the lowest that stayed whole.", "In rev-vdW-DF2 1 of 3 starts of SiH3N(CH3)2* on the clean face didn't stay as they were. The lowest of those became SiH2N(CH3)2* + H*, 0.13 eV above the given state, which may be short-lived.", "SiH3*, with the layer, moves an atom of the slab by about 1.07 Å, so it doesn't simply lie on the face as that was cut.", "In rev-vdW-DF2 1 of 5 starts of SiH3* didn't stay as they were. The lowest of those bonded to a spectator, or changed or pushed off one, 0.12 eV above the given state.", "The top, with the layer, moves an atom of the slab by about 1.02 Å, so it doesn't simply lie on the face as that was cut."]}, "run_times": ["a search for a fragment's layers with the learned potential PET-MAD (103 atoms): 1,424 s on 16 vCPUs (AMD EPYC).", "anneals by molecular dynamics, and relaxations with a learned potential, and not DFT (97 atoms): 120 s on one shared H100.", "relaxations with a learned potential, and not DFT (97 atoms): 1 s on one shared H100.", "rev-vdW-DF2 relaxation of a slab in our DFT code, 5 runs (97 atoms): 125 to 643 s each on 16 vCPUs (AMD EPYC, Intel Xeon).", "rev-vdW-DF2 single point on a slab in our DFT code, with a search for lower electronic states, 4 runs (97 to 110 atoms): 62 to 974 s each on 16 vCPUs (AMD EPYC, Intel Xeon).", "a search for a fragment's poses with the learned potential PET-MAD (100 atoms): 940 s on 16 vCPUs (AMD EPYC).", "a search for a step's saddles with the learned potential PET-MAD, 2 runs (100 to 110 atoms): 526 to 2,134 s each on 16 vCPUs (AMD EPYC).", "a search for a fragment's poses among spectators with the learned potential PET-MAD (110 atoms): 2,039 s on 16 vCPUs (Intel Xeon).", "rev-vdW-DF2 search for a saddle and its ends in our DFT code, with the learned potential PET-MAD choosing the steps (110 atoms): 4,004 s on 16 vCPUs (Intel Xeon).", "r²SCAN+rVV10 single point on a slab in our DFT code, with a search for lower electronic states, 2 runs (97 to 110 atoms): 335 to 445 s each on 16 vCPUs (AMD EPYC, Intel Xeon).", "optB88-vdW single point on a slab in our DFT code, with a search for lower electronic states, 2 runs (97 to 110 atoms): 115 to 166 s each on 16 vCPUs (AMD EPYC, Intel Xeon).", "RPBE single point on a slab in our DFT code, with a search for lower electronic states, 2 runs (97 to 110 atoms): 93 to 129 s each on 16 vCPUs (AMD EPYC, Intel Xeon).", "rev-vdW-DF2 force constants of an adsorbate by finite differences in our DFT code, 3 runs (110 atoms): 1,022 to 2,077 s each on 16 vCPUs (AMD EPYC, Intel Xeon)."]}